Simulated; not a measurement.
{"material": "amorphous Al₆₇Ba₂₃Si₁₀ oxide", "family": "silicate glasses and oxynitrides", "design": {"base": "Al", "second": "Si", "second_percent": 10, "third": "Ba", "third_percent": 23, "fourth": null, "fourth_percent": 0, "nitrogen": 0}, "nominal_atomic_percent": {"Al": 27.52, "Ba": 9.45, "O": 58.93, "Si": 4.11}, "method": "The learned potential PET-MAD-S 1.6 cooled 6 melts of about 102 atoms (starting temperature 3400 to 4100 K) at 76 to 91 K/ps, with its pressure corrected to DFT's, to 45% of their starting temperature, and then to 300 K in a few ps. r²SCAN+rVV10 then relaxed each glass's atoms and volume at 0 K. Springs kept the hot anions from pairing. So fast a quench leaves more disorder than a real glass has, and the composition may really crystallise or unmix. VASP then calculated the cells in r²SCAN+rVV10 at one k-point, without spin. A cell counts as relaxed if no force is over 0.15 eV/Å. A learned potential proposes how the ions follow a strain or a field, and directions in which it slides are pinned. That can leave one cell's modulus a fifth too high. The moduli are Voigt's averages, an upper bound. Neighbours are counted within 1.32 times the cation's usual distance to its three nearest anions, and their means are over the cations. The mean bond length averages each kind of bond's median. The formation energy is from the elements' crystals and molecules, whose runs had their own cutoff and k-meshes, with no correction. The electrons' responses are plain r²SCAN's. The spectrum is of independent electrons on a finer mesh, with the empty bands raised by HSE06's shift. Tauc's line is fitted where α is 30,000 to 200,000 per cm, and no gap is given where it ends well below the cells' lowest transitions. The index is at 633 nm, from ε∞ in a finite field, with that spectrum's dispersion.", "check_against_measurements": {"summary": "Against measurements on dense films and bulk glasses of oxides and oxynitrides, this method's mean error, and its root-mean-square error in a change, were: density 1% low and 5% (45 cases); Young's modulus 18% low and 21% (29 cases); index 1% high and 3% (34 cases); dielectric constant κ 3% low and 37% (76 cases); Tauc gap 13% low and 23% (31 cases, and 1 with no value). Over amorphous materials of all sorts, they were 1% high and 2% for 50 bond lengths, and 1% high and 13% for 53 coordination numbers. No formation energy or thermal conductivity was compared.", "properties": {"density": {"bar": "met", "least_change_taken_as_resolved": "12%"}, "Young's modulus": {"bar": "missed, with an error in a change of 21% (23% among films), against a bar of 11% and 64% for predicting no change", "least_change_taken_as_resolved": "26%"}, "refractive index": {"bar": "missed, with an error in a change of 4.1% among films, against a bar of 3.5% and 19% for predicting no change", "least_change_taken_as_resolved": "7%"}, "dielectric constant κ": {"bar": "missed, with an error in a change of 37% (45% among films), against a bar of 15% and 90% for predicting no change", "least_change_taken_as_resolved": "45%"}, "Tauc gap": {"bar": "missed, with an error in a change of 23%, against a bar of 9% and 39% for predicting no change", "least_change_taken_as_resolved": "26%"}, "mean bond length": {"bar": "missed, with an error in a change of 2.7% among films, against a bar of 2% and 22% for predicting no change", "least_change_taken_as_resolved": "4%"}, "mean coordination number": {"bar": "missed, with an error in a change of 13% (15% among films), against a bar of 10% and 69% for predicting no change", "least_change_taken_as_resolved": "17%"}}}, "density_g_per_cm3": {"mean": 3.617, "standard_error": 0.037, "cells": 6}, "youngs_modulus_gpa": {"mean": 76.542, "standard_error": 3.052, "cells": 6}, "refractive_index": {"mean": 1.659, "standard_error": 0.009, "cells": 4}, "static_dielectric_constant": {"mean": 9.488, "standard_error": 0.415, "cells": 4}, "tauc_gap_ev": {"mean": 5.646, "standard_error": 0.011, "cells": 4}, "mean_coordination": {"mean": 4.96, "standard_error": 0.056, "cells": 6}, "mean_bond_length_angstrom": {"mean": 2.151, "standard_error": 0.011, "cells": 6}, "formation_energy_ev_per_atom": {"mean": -3.227, "standard_error": 0.006, "cells": 6}, "reuss_lower_bound_on_youngs_modulus_gpa": 70.265, "neighbours": {"Al": {"O": {"number": 4.131, "median_distance_angstrom": 1.768}}, "Ba": {"O": {"number": 7.776, "median_distance_angstrom": 2.856}}, "O": {"Al": {"number": 1.928, "median_distance_angstrom": 1.768}, "Ba": {"number": 1.253, "median_distance_angstrom": 2.856}, "Si": {"number": 0.278, "median_distance_angstrom": 1.629}}, "Si": {"O": {"number": 4.0, "median_distance_angstrom": 1.629}}}, "spectrum": {"note": "Near and below the gap it includes the defect states that so fast a quench leaves.", "photon_energy_ev": [4.6, 5.1, 5.6, 6.1, 6.6, 7.1, 7.6, 8.1, 8.6], "epsilon_2": [0.0, 0.004, 0.021, 0.091, 0.273, 0.517, 0.859, 1.264, 1.722]}, "notes_on_the_results": {"remarks": ["HSE06's highest filled and lowest empty levels at Γ, which may be a defect's, lie 5.14, 5.14, 4.68, 5.36 eV apart in the cells. It puts the six levels on each side of the gap 1.09 eV further apart, on average, than r²SCAN does.", "Tauc's line is fitted to the cells' mean r²SCAN spectrum of independent electrons, raised by that much, where α is 30,000 to 200,000 cm⁻¹. α first reaches 10,000 cm⁻¹ at 5.90 eV and 100,000 cm⁻¹ at 7.15 eV.", "The cells' own indices are 1.678, 1.649, 1.669, 1.640, and those cells' mean density is 3.603 g/cm³."]}, "run_times": ["melt and quench on the learned potential PET-MAD-S 1.6 (with VASP's single points, to correct its pressure), 6 runs (100 to 103 atoms): 5,590 to 9,407 s each on 4 vCPUs (AMD EPYC).", "r²SCAN+rVV10 relaxation in VASP, 6 runs (100 to 103 atoms): 386 to 1,497 s each on 16 vCPUs (AMD EPYC, Intel Xeon).", "r²SCAN response to a field in VASP, 4 runs (100 to 103 atoms): 986 to 1,421 s each on 16 vCPUs (AMD EPYC, Intel Xeon).", "r²SCAN+rVV10 force constants in VASP, 4 runs (100 to 103 atoms): 567 to 692 s each on 16 vCPUs (AMD EPYC, Intel Xeon).", "r²SCAN+rVV10 elastic constants in VASP, 6 runs (100 to 103 atoms): 801 to 1,133 s each on 16 vCPUs (AMD EPYC, Intel Xeon).", "HSE06 levels in VASP, 4 runs (100 to 103 atoms): 134 to 257 s each on 16 vCPUs (AMD EPYC, Intel Xeon).", "r²SCAN optical spectrum in VASP, 4 runs (100 to 103 atoms): 571 to 704 s each on 16 vCPUs (AMD EPYC, Intel Xeon)."]}